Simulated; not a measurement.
{"material": "amorphous C₆₀Si₂₀H₁₅N₅ at 2.376 g/cm³", "family": "covalent amorphous films", "design": {"base": "C", "second": "H", "second_percent": 15, "third": "Si", "third_percent": 20, "fourth": "N", "fourth_percent": 5, "packing": 86}, "nominal_atomic_percent": {"C": 60.0, "H": 15.0, "N": 5.0, "Si": 20.0}, "method": "One cell of this glass, which learned potentials quenched from the melt and DFT then relaxed. One cell's values scatter about the glass's. Springs hindered gas molecules from forming while it was hot, and where there is Si they also hinder any O from bonding to C or H. The density is an input. So fast a quench leaves far more dangling bonds than a real film has, and the composition may really crystallise or unmix. VASP then calculated the cells in r²SCAN+rVV10 at one k-point, without spin. A cell counts as relaxed if no force is over 0.15 eV/Å. A learned potential proposes how the ions follow a strain or a field, and directions in which it slides are pinned. That can leave one cell's modulus a fifth too high. The moduli are Voigt's averages, an upper bound. Neighbours are counted within 0.4 Å of the sum of their covalent radii but not across four-membered rings, and their means are over the atoms other than hydrogen. The mean bond length averages each kind of bond's median, and leaves out bonds to hydrogen. The formation energy is from the elements' crystals and molecules, whose runs had their own cutoff and k-meshes, with no correction. The electrons' responses are plain r²SCAN's. The spectrum is of independent electrons on a finer mesh, with the empty bands raised by HSE06's shift. The index is at 633 nm, from ε∞ in a finite field, with that spectrum's dispersion. A defect's absorption can pull a cell's index below √ε∞.", "check_against_measurements": {"summary": "Against measurements on deposited films, at their measured densities, this method's mean error, and its root-mean-square error in a change, were: Young's modulus 15% high and 31% (9 cases, and 4 with no value); index 31% high and 76% (10 cases, and 7 with no value); dielectric constant κ 4% low and 23% (13 cases, and 1 with no value). Over amorphous materials of all sorts, they were 1% high and 2% for 50 bond lengths, and 1% high and 13% for 53 coordination numbers. The index did no better than predicting no change. No formation energy or thermal conductivity was compared.", "properties": {"Young's modulus": {"bar": "missed, with an error in a change of 31%, against a bar of 22% and 143% for predicting no change", "least_change_taken_as_resolved": "37%"}, "dielectric constant κ": {"bar": "missed, with an error in a change of 23%, against a bar of 15% and 40% for predicting no change", "least_change_taken_as_resolved": "27%"}, "mean bond length": {"bar": "missed, with an error in a change of 2.7% among films, against a bar of 2% and 22% for predicting no change", "least_change_taken_as_resolved": "4%"}, "mean coordination number": {"bar": "missed, with an error in a change of 13% (15% among films), against a bar of 10% and 69% for predicting no change", "least_change_taken_as_resolved": "17%"}}, "failed": {"refractive index": "an error in a change of 76%, against a bar of 3.5% and 18% for predicting no change"}}, "atoms_in_the_cell": {"C": 66, "H": 16, "N": 6, "Si": 22}, "density_g_per_cm3": 2.376, "youngs_modulus_gpa": 212.0, "mean_coordination": 3.447, "mean_bond_length_angstrom": 1.695, "formation_energy_ev_per_atom": 0.262, "pressure_gpa": -2.149, "bulk_modulus_gpa": 132.019, "shear_modulus_gpa": 86.014, "failures": [], "structure_from_the_learned_potential": {"cubic_cell_side_angstrom": 10.183, "positions_angstrom": {"C": [[0.617, 6.385, 3.952], [4.402, 7.754, 9.028], [8.103, 8.84, 4.855], [0.315, 2.054, 0.123], [6.659, 5.625, 9.645], [6.19, 4.245, 2.956], [4.914, 9.908, 2.209], [8.315, 0.903, 5.81], [9.081, 2.073, 0.038], [0.108, 9.991, 4.701], [4.622, 3.263, 8.789], [6.573, 6.591, 4.287], [1.292, 1.4, 9.457], [1.997, 6.667, 4.417], [6.565, 4.51, 1.553], [8.396, 5.048, 4.336], [0.63, 1.154, 4.988], [7.407, 3.752, 0.69], [9.071, 0.064, 8.76], [5.945, 7.772, 4.71], [4.326, 8.446, 7.72], [7.876, 7.692, 0.442], [1.023, 2.002, 3.981], [8.732, 7.669, 4.325], [6.282, 10.179, 2.362], [1.141, 3.484, 4.178], [0.661, 2.879, 1.227], [4.979, 6.361, 1.274], [9.762, 3.642, 1.756], [2.162, 7.09, 5.744], [2.439, 5.474, 8.403], [1.616, 1.516, 2.807], [7.982, 6.432, 9.826], [10.146, 7.643, 4.022], [3.642, 5.753, 0.981], [5.967, 5.255, 4.109], [1.971, 2.628, 1.823], [6.964, 0.961, 6.152], [1.882, 4.557, 9.55], [5.906, 0.317, 8.982], [7.964, 6.491, 4.256], [6.092, 10.013, 5.914], [2.641, 1.479, 9.752], [2.596, 5.665, 2.13], [6.678, 8.881, 5.107], [8.62, 3.143, 0.931], [6.86, 8.074, 1.354], [5.383, 7.605, 1.663], [2.056, 9.18, 3.197], [6.895, 0.949, 9.734], [6.016, 5.499, 0.802], [2.271, 0.313, 2.683], [3.084, 8.228, 2.785], [0.355, 1.82, 6.334], [6.138, 3.3, 8.578], [8.324, 1.073, 9.545], [4.404, 8.589, 2.198], [8.932, 9.937, 5.171], [7.093, 4.175, 9.389], [9.056, 2.047, 6.252], [2.944, 6.768, 3.225], [7.116, 4.249, 4.147], [7.217, 9.274, 2.037], [3.05, 2.22, 0.812], [5.06, 5.604, 6.983], [0.734, 8.921, 3.982]], "H": [[3.954, 6.484, 3.539], [1.16, 3.833, 9.184], [8.728, 5.79, 0.138], [5.897, 5.122, 6.481], [6.547, 1.605, 0.346], [4.596, 6.28, 6.267], [4.84, 8.379, 9.815], [8.254, 9.526, 2.177], [9.863, 9.727, 1.197], [7.062, 3.335, 4.718], [6.513, 2.334, 8.896], [8.415, 9.716, 8.071], [4.868, 7.798, 4.826], [8.054, 4.141, 8.875], [6.596, 0.988, 2.678], [5.048, 5.08, 4.652]], "N": [[0.382, 4.751, 6.58], [8.317, 3.142, 6.617], [1.517, 9.298, 7.696], [3.024, 3.504, 6.337], [10.18, 7.066, 7.945], [7.028, 7.731, 7.754]], "Si": [[1.204, 6.152, 7.113], [3.765, 4.45, 7.579], [4.229, 1.284, 8.621], [0.955, 8.12, 8.984], [6.005, 9.17, 7.659], [4.39, 2.625, 5.586], [3.564, 3.904, 0.06], [6.529, 2.69, 6.786], [1.018, 5.569, 0.887], [2.847, 8.688, 6.656], [9.371, 8.936, 0.062], [0.58, 0.551, 7.956], [2.938, 6.816, 9.591], [8.482, 6.707, 7.981], [8.854, 4.834, 6.342], [3.837, 1.127, 2.155], [10.014, 4.66, 3.464], [5.757, 6.637, 8.325], [2.597, 3.976, 3.003], [4.188, 0.402, 6.196], [1.337, 3.454, 5.997], [4.69, 3.013, 3.331]]}}, "structure_relaxed_by_dft": {"cubic_cell_side_angstrom": 10.183, "positions_angstrom": {"C": [[0.624, 6.363, 3.992], [4.402, 7.801, 9.057], [8.086, 8.822, 4.813], [0.323, 2.05, 0.123], [6.679, 5.638, 9.656], [6.189, 4.228, 2.966], [4.914, 9.925, 2.247], [8.307, 0.9, 5.752], [9.087, 2.08, 0.024], [0.074, 9.992, 4.634], [4.632, 3.29, 8.782], [6.571, 6.571, 4.268], [1.305, 1.393, 9.455], [2.007, 6.67, 4.421], [6.57, 4.506, 1.56], [8.392, 5.023, 4.38], [0.606, 1.144, 4.96], [7.408, 3.759, 0.681], [9.073, 0.023, 8.809], [5.93, 7.753, 4.68], [4.334, 8.523, 7.751], [7.89, 7.695, 0.458], [0.963, 2.001, 3.954], [8.728, 7.655, 4.309], [6.282, 0.029, 2.368], [1.125, 3.478, 4.175], [0.652, 2.869, 1.228], [4.996, 6.37, 1.284], [9.734, 3.601, 1.783], [2.172, 7.092, 5.754], [2.459, 5.499, 8.372], [1.587, 1.495, 2.78], [7.997, 6.428, 9.832], [10.149, 7.63, 4.034], [3.659, 5.732, 1.0], [5.955, 5.236, 4.11], [1.971, 2.638, 1.824], [6.968, 0.942, 6.124], [1.881, 4.615, 9.556], [5.905, 0.365, 8.97], [7.96, 6.468, 4.251], [6.095, 9.994, 5.892], [2.65, 1.486, 9.741], [2.586, 5.681, 2.139], [6.671, 8.862, 5.072], [8.614, 3.126, 0.937], [6.863, 8.109, 1.345], [5.394, 7.633, 1.664], [2.021, 9.154, 3.149], [6.897, 0.964, 9.751], [6.023, 5.509, 0.811], [2.228, 0.298, 2.604], [3.065, 8.225, 2.768], [0.352, 1.78, 6.33], [6.157, 3.321, 8.556], [8.324, 1.063, 9.563], [4.406, 8.606, 2.201], [8.923, 9.931, 5.111], [7.112, 4.174, 9.393], [9.05, 2.024, 6.236], [2.954, 6.774, 3.226], [7.11, 4.222, 4.166], [7.227, 9.317, 2.033], [3.066, 2.235, 0.807], [5.068, 5.631, 6.98], [0.713, 8.909, 3.913]], "H": [[3.968, 6.479, 3.52], [1.104, 3.943, 9.184], [8.755, 5.792, 0.137], [5.936, 5.176, 6.498], [6.556, 1.609, 0.383], [4.616, 6.321, 6.266], [4.836, 8.402, 9.859], [8.269, 9.544, 2.205], [9.902, 9.69, 1.244], [7.044, 3.294, 4.721], [6.521, 2.36, 8.904], [8.424, 9.677, 8.106], [4.85, 7.778, 4.791], [8.08, 4.152, 8.882], [6.576, 1.015, 2.737], [5.022, 5.083, 4.639]], "N": [[0.393, 4.71, 6.623], [8.322, 3.128, 6.614], [1.524, 9.234, 7.736], [3.026, 3.485, 6.33], [10.172, 7.044, 7.942], [7.024, 7.748, 7.758]], "Si": [[1.211, 6.139, 7.083], [3.775, 4.458, 7.557], [4.24, 1.299, 8.633], [0.941, 8.067, 9.012], [6.034, 9.203, 7.649], [4.369, 2.604, 5.558], [3.552, 3.919, 0.058], [6.536, 2.69, 6.78], [1.028, 5.7, 0.9], [2.851, 8.678, 6.663], [9.395, 8.898, 0.106], [0.587, 0.517, 7.968], [2.97, 6.804, 9.598], [8.474, 6.727, 7.991], [8.873, 4.809, 6.344], [3.82, 1.126, 2.121], [10.01, 4.669, 3.466], [5.739, 6.657, 8.353], [2.579, 3.98, 3.015], [4.195, 0.386, 6.215], [1.335, 3.423, 5.997], [4.683, 3.008, 3.319]]}}, "run_times": ["melt and quenches on learned NEPs in LAMMPS, and an anneal on PET-MAD-S 1.6, 6 runs (110 atoms): 6,321 to 6,446 s each on 4 vCPUs (AMD EPYC).", "r²SCAN+rVV10 relaxation in VASP, 5 runs (110 atoms): 209 to 1,032 s each on 16 vCPUs (AMD EPYC, Intel Xeon).", "r²SCAN response to a field in VASP, with no result, 3 runs: 33 to 1,852 s each on 16 vCPUs (AMD EPYC, Intel Xeon).", "r²SCAN+rVV10 elastic constants in VASP, 5 runs (110 atoms): 481 to 1,057 s each on 16 vCPUs (AMD EPYC, Intel Xeon).", "HSE06 levels in VASP, 4 runs (110 atoms): 99 to 105 s each on 16 vCPUs (AMD EPYC).", "r²SCAN optical spectrum in VASP, 4 runs (110 atoms): 370 to 648 s each on 16 vCPUs (AMD EPYC).", "r²SCAN response to a field in VASP (110 atoms): 2,260 s on 16 vCPUs (AMD EPYC).", "r²SCAN+rVV10 force constants in VASP (110 atoms): 697 s on 16 vCPUs (AMD EPYC)."]}